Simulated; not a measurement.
{"formula": "FeNi2Pt8", "space_group": "C2/m", "property": "plasma frequency and Fermi velocity", "method": {"name": "r²SCAN", "program": "The DFT code and BoltzTraP2 26.3.1", "known_error": "In our tests on 28 metals, its plasma frequencies missed the measured ones by 13% in the median and were mostly too high, most of all in the magnets Fe and FeSn, at 1.7 and 2.6 times the measured."}, "notes": ["BoltzTraP2 interpolated the bands from 7676 irreducible k-points. The sums over the Fermi surface are at 300 K, without spin–orbit coupling. The plasma frequency is Drude's, unscreened. All electrons are taken to have one mean free path λ, which isn't calculated. Correlations that make electrons heavier are left out.", "These are the figures of the magnetic order that is given, and can change much with that order.", "The remaining notes are on the crystal's structure and ground state.", "r²SCAN puts the magnetic metals Cr, Fe and Co too low in energy beside many of their compounds, so one that has been made can seem unstable, most of all where that element is among its competing phases.", "r²SCAN can give a metal moments that are too large, or that the real one lacks, and can choose the wrong order."], "structure": {"cell": {"a": 13.801, "b": 3.894, "c": 6.12, "beta": 106.28}, "sites": [["Fe", "2a", 0, 0, 0], ["Ni", "4i", 0.2757, 0, 0.3656], ["Pt", "4i", 0.0982, 0, 0.4511], ["Pt", "4i", 0.1807, 0, 0.9186], ["Pt", "4i", 0.3606, 0, 0.8091], ["Pt", "4i", 0.4538, 0, 0.2716]], "relaxed_in": "r²SCAN", "starting_structure": "a calculated one from the Alexandria database"}, "values": {"plasma_frequency_eV": 3.7, "rms_fermi_velocity_1e5_m_per_s": 3.05, "resistivity_times_mean_free_path_1e-16_ohm_m2": 13.4, "lowest_plasma_frequency_eV": 3.44, "highest_plasma_frequency_eV": 3.85, "resistivity_times_mean_free_path_along_best_axis_1e-16_ohm_m2": 11.7, "resistivity_times_mean_free_path_along_worst_axis_1e-16_ohm_m2": 16.4, "spin_polarisation_of_current_percent": 22}, "ground_state": {"method": "r²SCAN", "program": "dft", "energy_above_hull_meV_per_atom": 38, "magnetic_order": "ferromagnetic"}, "notes_on_the_results": {"notes": ["The plasma frequency is 3.85 eV at 21° from the normal to the ab plane, 3.79 along b and 3.44 along [10−1], with a root mean square of 3.70.", "The resistivity times λ is 11.7 × 10⁻¹⁶ Ω m² along b, 13.0 at 21° from the normal to the ab plane and 16.4 along [10−1], with a harmonic mean of 13.4.", "The mean plasma frequency is 2.89 eV for the majority spin and 2.30 eV for the minority spin, which add in squares. In these sums the two spins have 0.27 and 0.54 states per eV and atom, with root-mean-square velocities of 4.14 and 2.32 × 10⁵ m/s. With one relaxation time, the current's spin polarisation is 22%, in favour of the majority spin."]}, "run_times": {"this_property": ["r²SCAN single point with band energies, 37 runs (11 atoms, 600 k-points, spin-polarised): from 35 s (bands at 350 k-points) to 80 s (bands at 384 k-points) on 16 vCPUs (AMD EPYC), summing to 34 min.", "BoltzTraP2, band interpolation and Boltzmann transport, 4 runs (11 atoms): from 12 s (18 bands, 128 irreducible k-points) to 71 s (18 bands, 2,799 irreducible k-points) on 4 vCPUs (AMD EPYC), summing to 1.9 min.", "BoltzTraP2, band interpolation and Boltzmann transport (11 atoms, 19 bands, 7,676 irreducible k-points): 3.6 min on 32 vCPUs (AMD EPYC).", "Together these used 11 vCPU-hours."]}}